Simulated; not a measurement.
{"formula": "Mg3ZnO4", "space_group": "Cm", "property": "point defect", "of": {"defect": "Mg vacancy", "site": ["Mg", "2a", 0, 0, 0]}, "method": {"name": "r²SCAN supercell at one k-point, searched from several starting structures in PBEsol, corrected for its size, and set against HSE06's band edges", "program": "VASP 6.6.1, with our DFT code for the band edges and the permittivity, and pydefect 0.10.1 for the correction", "known_error": "This sort of defect wasn't checked systematically, but donors' levels deeper than 0.1 eV were 0.4 eV from measured ones on average, and anion vacancies' 0.6 eV; formation energies were 0.5 eV off for Schottky and Frenkel pairs, nearly all in halides, and a like calculation of neutral oxygen vacancies was 0.8 eV off."}, "notes": ["At a charge of 0 or above, the vacancy's holes can bond the anions around it in many ways. So further starting structures brought those anions together, or moved one towards the empty site. The most promising new structures, if any, were also relaxed in r²SCAN, and count where it finds them clearly lower. A still lower one isn't ruled out.", "Each charge's spin was chosen at a k-point that splits degenerate levels, and in PBEsol unless another came close there, so a higher one may be the true one. Only the nearest neighbours are listed, so longer bonds may be left out.", "The remaining notes are on the crystal's structure and ground state.", "The gap in r²SCAN is typically 20 to 30% too narrow, by our tests."], "caution": "Some of these results are doubtful; see the notes after them.", "values": {"stable_charges": null, "transition_levels": null, "formation_energy_with_fermi_level_at_valence_band_top_eV": null, "formation_energy_with_fermi_level_in_mid_gap_eV": null}, "structure": {"cell": {"a": 11.656, "b": 3.274, "c": 5.655, "beta": 119}, "sites": [["Mg", "2a", 0, 0, 0], ["Mg", "2a", 0.2488, 0, 0.915], ["Mg", "2a", 0.498, 0, 0.5028], ["Zn", "2a", 0.7461, 0, 0.4172], ["O", "2a", 0.0554, 0, 0.723], ["O", "2a", 0.3032, 0, 0.3046], ["O", "2a", 0.5503, 0, 0.2197], ["O", "2a", 0.8053, 0, 0.8086]], "relaxed_in": "r²SCAN", "starting_structure": "an ordered model of a disordered alloy, made by putting other elements into a structure from the Materials Project or the Crystallography Open Database and relaxing it with the learned potential PET-OMat"}, "ground_state": {"method": "r²SCAN", "program": "our DFT code", "energy_above_hull_meV_per_atom": 82, "magnetic_order": "none"}, "notes_on_the_results": {"notes": ["Charges from +2 to −2 were calculated, in a supercell of 72 atoms whose images lie 9.8 Å apart. There, at one mean-value k-point, away from Γ, VASP relaxed 45 defect structures with PBEsol, and then, with r²SCAN, the best at each charge that the defect held. A relaxation stops, often at its first step in the second functional, once it is predicted to gain under 4 meV more in the first or 8 meV in the second, and that gain is counted. One that runs out of steps may have up to 50 meV left. The size correction (after Kumagai and Oba) uses a static permittivity of 5.9 to 7.2 by axis. Of three sites it is on the one that is lowest at a charge of −2, by 0.00 and 0.06 eV in PBEsol. Its other charges were started only there, and on another site its levels may differ.", "The band edges are HSE06's, by our DFT code, 4.3 eV apart. Aligned by the mean electrostatic potential, HSE06's valence-band top lies 0.88 eV below r²SCAN's, and its conduction-band bottom 0.25 eV above r²SCAN's, whose gap is 3.20 eV with the supercell's settings. Unless it is said below, a deep level stays put while those edges move, so its depth changes by that edge's shift.", "The defect's levels aren't settled, since at a charge of 0 a run didn't finish or didn't settle.", "The study goes on without counting those runs of the defect, so none of the numbers below is settled. That leaves no calculated state at a charge of 0, though one there may be stable. It may lie far lower, so any formation energy below may be far too high, and any charge beyond those that were calculated is a guess. As the Fermi level rises through the gap, the defect's charge goes from +2 to −1, then −2. (+2/−1) isn't settled: at a charge of +1, a further electron may well be held like the one before it, but this method can't show by how much. The charge of +2 may not be stable at all, since the state at a charge of 0 may lie lower. (−1/−2) lies 2.72 eV above the valence-band top and 1.60 eV below the conduction-band bottom: its hole traps itself on a single O (one with 3 Mg neighbours). That comes from the closed shell's own orbital, counted from the band edge, which avoids the self-interaction that spreads such a carrier. This level moves with that edge, so HSE06's shift is no part of its depth.", "At a charge of −2, its 4 nearest O (at first 1.97 Å away) move by 0.2 to 0.5 Å outwards. At a charge of +2, with two unpaired electrons and 66% of the atoms' spin on two O, one O atom nearby moves 2.1 Å, into the empty site, and then has 1 O at 1.39 Å. At a charge of −1 the defect has the trapped hole. 88% of its orbital is on one O. The O's 3 bonds to Mg, of 1.89 Å, lengthen by 0.11 Å.", "Formation energy, not settled: 3.29 eV with the Fermi level in mid-gap (3.93 eV at the valence-band top and −0.47 eV at the conduction-band bottom), under the conditions of growth that favour the defect most, with a chemical potential, counted from the element at 0 K, of −4.85 eV for Mg, in equilibrium with O₂ gas at 1000 K and 1 bar and solid MgO from the Materials Project. Under the conditions that favour it least, it costs 2.17 eV more. Where the energy is below zero, the defect would form until it had moved the Fermi level. These energies put the crystal 82 meV per atom above its competing phases of other formulas, so it is taken as level with them, which narrows the chemical potentials' range or fixes them.", "At a charge of −1 the defect can capture an electron from the conduction-band bottom, which frees 1.60 eV. Its luminescence isn't settled, since its levels aren't, so these numbers are only for information. The atoms then move, by 2.0 amu^½ Å in mass-weighted distance, and give 1.01 eV to phonons, so the emission peaks at 0.60 eV. Of that relaxation, 0.34 eV is the correction for the cell's size, mostly for the ions' polarisation beyond it. The motion and its forces are only those within the cell. By the forces that set off that motion, the phonons' mean energy is 60 meV, and so the Huang–Rhys factor is 17. That makes the band 0.58 eV wide at half its height in the cold, and 0.64 eV at 300 K. The two states' parabolas cross 0.09 eV up, which is the classical barrier to capture without light. Any error in HSE06's gap passes into these energies.", "These further numbers aren't settled. A state at a charge of +1 isn't counted, since this method can't put a further, loosely held hole on the same footing as the trapped first one. If it is counted, then by r²SCAN's own states, at +2, +1, −1 and −2, without the trapped one, (+2/+1) lies 0.57 eV above the valence-band top, and (+1/−1) lies 0.70 eV above the valence-band top.", "The remaining notes are on the crystal's structure and ground state.", "Another structure of this formula, one from the Materials Project in space group Pm-3m, lies 60 meV per atom below the crystal."]}, "run_times": {"this_property": ["Our DFT code, r²SCAN single point (8 atoms, 96 k-points): 5 s on 4 vCPUs (AMD EPYC).", "Our DFT code, HSE06 single point (8 atoms, 48 k-points): 14 s on 16 vCPUs (AMD EPYC).", "Our DFT code, r²SCAN single point with band energies (8 atoms, 225 k-points, bands at 4 k-points): 7 s on 4 vCPUs (AMD EPYC).", "Our DFT code, r²SCAN DFPT Γ-point phonons, permittivity and Born charges with their ground state (8 atoms, 96 k-points, further k-points of its own for the field's response): 18 s on 16 vCPUs (Intel Xeon).", "pydefect, finite-size charge corrections, 47 runs: 2 to 4 s each on 4 vCPUs, summing to 1.9 min.", "Its runs, timed or not, include those on the perfect crystal, and any on an element, but not those behind its hull of competing phases."]}}